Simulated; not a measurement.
{"formula": "NaLi5F6", "space_group": "C2/m", "property": "effective masses", "method": {"name": "r²SCAN without spin–orbit coupling or phonons, as the bare bands' conductivity masses, averaged over each edge's carriers at 300 K", "program": "The DFT code and BoltzTraP2 26.3.1", "known_error": "We have no test on bands as narrow as its holes', whose masses depend strongly on the functional, and whose real carriers often hop as small polarons, while in our tests the electrons' masses of 12 semiconductors were 8% off HSE06's."}, "notes": ["A carrier's mass is the harmonic mean over directions.", "The distance to the next band is the least at one k-point, among the states within 0.1 eV of the edge.", "The remaining notes are on the crystal's structure and ground state.", "The gap of a halide in r²SCAN is typically 25 to 35% too narrow, by our tests."], "structure": {"cell": {"a": 5.04, "b": 8.752, "c": 5.022, "beta": 109.39}, "sites": [["Na", "2a", 0, 0, 0], ["Li", "2d", 0, 0.5, 0.5], ["Li", "4g", 0, 0.3322, 0], ["Li", "4h", 0, 0.1708, 0.5], ["F", "4i", 0.2636, 0, 0.7333], ["F", "8j", 0.2368, 0.3231, 0.7451]], "relaxed_in": "r²SCAN", "starting_structure": "a calculated one from the Alexandria database"}, "values": {"electron_mass_mₑ": 0.81, "electron_masses_by_direction_mₑ": {"at 15° from a": 0.8, "across that direction": 0.81}, "electron_density_of_states_mass_mₑ": 0.8, "effective_density_of_conduction_states_at_300_K_per_cm3": 1.8e+19, "conduction_bottom_at": "Γ", "distance_to_the_next_conduction_band_eV": 2.33, "hole_mass_mₑ": 4.6, "hole_masses_by_direction_mₑ": {"at 4° from c": 4.4, "at 4° from the normal to the bc plane": 4.5, "along b": 4.8}, "hole_density_of_states_mass_mₑ": 14, "effective_density_of_valence_states_at_300_K_per_cm3": 1.4e+21, "valence_top_at": "Γ", "distance_to_the_next_valence_band_eV": 0.0}, "ground_state": {"method": "r²SCAN", "program": "dft", "energy_above_hull_meV_per_atom": 31, "magnetic_order": "none"}, "notes_on_the_results": {"notes": ["Two bands meet at the valence top, to within 5 meV."]}, "run_times": {"this_property": ["r²SCAN single point with band energies (12 atoms, 100 k-points, bands at 150 k-points): 16 s on 4 vCPUs (Intel Xeon).", "r²SCAN single point with band energies, 4 runs (12 atoms, 100 k-points): from 4 s (bands at 259 k-points) to 9 s (bands at 320 k-points) on 16 vCPUs (Intel Xeon), summing to 25 s.", "BoltzTraP2, band interpolation and Boltzmann transport (12 atoms, 8 bands, 671 irreducible k-points): 13 s on 4 vCPUs (AMD EPYC).", "Together these used 8.6 vCPU-minutes."]}}